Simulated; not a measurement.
{"material": "amorphous Ta₂O₅", "defect": "Te in place of Ta", "method": "These results are calculated by density functional theory, in the hybrid HSE06 unless a key names another functional. The film is modelled by 6 periodic cells, with no surface, which were chosen from 8 for a low energy and a wide gap. First the learned potential PET-MAD-S 1.6 quenched them from the melt at about 70 K/ps, with springs to keep hot anions from pairing. r²SCAN then aged each by keeping whichever of over 100 local disturbances lowered it, and r²SCAN+rVV10 relaxed it to zero stress. Plain r²SCAN then relaxed its atoms once more. Each site is a random Ta atom of a cell. The film only relaxes about the defect, and isn't melted or annealed with it, so an impurity that was there during growth may be bonded otherwise. Our plane-wave PAW DFT code relaxed each charge at fixed volume and spin, first in r²SCAN (500 eV) from distorted starts and from the neighbouring charges' structures, and then in HSE06 (450 eV) from the best of those, at Γ. Spin–orbit coupling and zero-point motion are left out. Charged cells have Kumagai and Oba's correction, and vertical levels that of Gake et al., both in our own code, with the film's dielectric constants from perturbation theory in r²SCAN, at Γ in one to three of its cells.", "known_error": "In our tests, mostly on vacancies, H and main-group guests in oxides and nitrides, a site's thermodynamic level in HSE06 moved by 0.05 eV in VASP at the same structures (root mean square), by 0.2 in a cell four times as large, and by 0.2 with 60% more starts, which moved a mean of six sites by 0.1. Most hardly moved, and a few by 1 eV or more. Those starts moved HSE06's vertical levels by 0.4 eV, and formation energies in both HSE06 and r²SCAN by 0.2, apart from two sites in Si₃N₄. Where we compared them, HSE06's gaps of such cells lay from about 1.5 eV under measured ones (SiO₂ and AlN) to about 1 over (Nb₂O₅), so whether a level near an edge is in a real film's gap isn't settled.", "check_against_measurements": "In HSE06, eleven vertical levels in amorphous oxides were 0.9 eV from measured absorption, photoemission and detrapping energies (root mean square), which misses our bar of 0.6, though an absorption also has the attraction that these leave out. The error in a change was 1.2 eV, against 2.1 for predicting none. HSE06's thermodynamic levels in two silicate glasses failed against redox potentials in melts: under 80% of pairs were in order, and changes were worse than predicting none. A melt compensates each charge and these cells don't, and the errors follow the defect's charge, by about 1 eV for each unit.", "definitions": "A level is the Fermi level at which two relaxed charges are equal in energy, whatever barrier lies between them. A vertical level keeps the atoms of its first charge, and has no attraction between electron and hole. Each method's edges are its own highest filled and lowest empty levels of the same cell with nothing added. They can be tail states, and they and the film's own traps can lie on the miscoordinated atoms that a fast quench leaves. U is the level at which a charge gains an electron less that at which it loses one. It is given only at sites where every carrier is on or beside the defect, and the spin on the Te changes in both steps with no bond between anions made or broken, so its mean needn't be the difference of the mean levels. A carrier counts as spread if under about half of it lies in a sphere of 15 atoms' volume. So small a cell can't hold a shallow, hydrogen-like state. A state with no unpaired electron is spin-restricted. Each method has its own state of each charge, which is the lowest that it found, except that one with a spread carrier has to be 0.7 eV lower to count, and one with a carrier trapped elsewhere 0.5 eV. Charges that weren't tried can be lower, as the film itself can trap further carriers. A bond is any contact within 0.45 Å of the covalent radii's sum that no third atom bridges at over 80°. Formation energies have the Fermi level at the method's own valence edge, and exchange atoms with trigonal Te and bcc Ta. They leave out what the glass itself gained, where undoing the defect shows a gain. If the Te held all the change, its formal valence would be the charge plus 5.", "charges_tried": ["+1", "0", "−1"], "sites": 6, "levels": [{"charges": "+1/0", "above_valence_edge_in_hse06_ev": {"mean": 3.12, "standard_deviation": 0.4, "sites": 6}, "below_conduction_edge_in_hse06_ev": {"mean": 1.76, "standard_deviation": 0.47, "sites": 6}, "above_valence_edge_by_site_in_hse06_ev": [3.37, 3.08, 3.29, 2.49, 2.89, 3.63], "above_valence_edge_in_r2scan_ev": {"mean": 2.27, "standard_deviation": 0.4, "sites": 6}}, {"charges": "0/−1", "above_valence_edge_in_hse06_ev": {"mean": 1.86, "standard_deviation": 0.29, "sites": 6}, "below_conduction_edge_in_hse06_ev": {"mean": 3.02, "standard_deviation": 0.32, "sites": 6}, "above_valence_edge_by_site_in_hse06_ev": [2.28, 1.45, 2.06, 1.84, 1.67, 1.89], "above_valence_edge_in_r2scan_ev": {"mean": 1.18, "standard_deviation": 0.26, "sites": 6}}, {"charges": "+1/−1", "above_valence_edge_in_hse06_ev": {"mean": 2.49, "standard_deviation": 0.29, "sites": 6}, "below_conduction_edge_in_hse06_ev": {"mean": 2.39, "standard_deviation": 0.35, "sites": 6}, "above_valence_edge_by_site_in_hse06_ev": [2.82, 2.26, 2.67, 2.16, 2.28, 2.76], "above_valence_edge_in_r2scan_ev": {"mean": 1.73, "standard_deviation": 0.28, "sites": 6}}], "vertical_levels": [{"from_charge": "+1", "to_charge": "0", "above_valence_edge_in_hse06_ev": {"mean": 4.61, "standard_deviation": 0.13, "sites": 5}, "below_conduction_edge_in_hse06_ev": {"mean": 0.28, "standard_deviation": 0.21, "sites": 5}, "above_valence_edge_by_site_in_hse06_ev": [4.73, 4.5, 4.76, 4.47, 4.59, null], "notes_on_hse06": ["At 1 of the 6 sites there is no value, as a carrier lay away from the defect, the orbital nearest the gap wasn't the defect's, the changed state wasn't found on it, or a calculation failed. The mean leaves such sites out."]}, {"from_charge": "0", "to_charge": "+1", "above_valence_edge_in_hse06_ev": {"mean": 1.28, "standard_deviation": 0.41, "sites": 6}, "below_conduction_edge_in_hse06_ev": {"mean": 3.6, "standard_deviation": 0.48, "sites": 6}, "above_valence_edge_by_site_in_hse06_ev": [1.73, 1.35, 1.53, 0.73, 0.83, 1.51]}, {"from_charge": "0", "to_charge": "−1", "above_valence_edge_in_hse06_ev": {"mean": 3.44, "standard_deviation": 0.34, "sites": 6}, "below_conduction_edge_in_hse06_ev": {"mean": 1.45, "standard_deviation": 0.39, "sites": 6}, "above_valence_edge_by_site_in_hse06_ev": [3.72, 3.39, 3.75, 3.17, 2.93, 3.68]}, {"from_charge": "−1", "to_charge": "0", "above_valence_edge_in_hse06_ev": {"mean": 0.58, "standard_deviation": 0.22, "sites": 6}, "below_conduction_edge_in_hse06_ev": {"mean": 4.31, "standard_deviation": 0.21, "sites": 6}, "above_valence_edge_by_site_in_hse06_ev": [0.94, 0.38, 0.35, 0.66, 0.64, 0.49]}], "u_by_charge_in_hse06_ev": {"0": {"mean": -1.26, "standard_deviation": 0.39, "sites": 6}}, "states_in_hse06": [{"charge": "+1", "sites_where_it_is_the_lowest_of_the_charges_tried_somewhere_in_the_gap": 6, "sites_by_unpaired_electrons": {"0": 6}, "bonds_of_the_added_Te": {"O": {"mean_number": 5.8, "mean_length_angstrom": 1.91}}, "formation_energy_in_r2scan_ev": {"mean": 6.05, "standard_deviation": 0.28, "sites": 6}}, {"charge": "0", "sites_by_where_its_carriers_lie": {"on or beside the defect": 6}, "sites_where_it_is_the_lowest_of_the_charges_tried_somewhere_in_the_gap": 0, "sites_by_unpaired_electrons": {"1": 6}, "sites_by_element_with_most_spin": {"Te": 5, "O": 1}, "spin_on_the_added_Te_where_the_state_has_unpaired_electrons": {"mean": 0.27, "standard_deviation": 0.04, "sites": 6}, "bonds_of_the_added_Te": {"O": {"mean_number": 5.7, "mean_length_angstrom": 2.02}}, "formation_energy_in_r2scan_ev": {"mean": 8.32, "standard_deviation": 0.2, "sites": 6}}, {"charge": "−1", "sites_by_where_its_carriers_lie": {"on or beside the defect": 6}, "sites_where_it_is_the_lowest_of_the_charges_tried_somewhere_in_the_gap": 6, "sites_by_unpaired_electrons": {"0": 6}, "bonds_of_the_added_Te": {"O": {"mean_number": 4.7, "mean_length_angstrom": 2.04}}, "formation_energy_in_r2scan_ev": {"mean": 9.5, "standard_deviation": 0.31, "sites": 6}}], "film": {"cells": 6, "atoms_in_a_cell": {"O": 75, "Ta": 30}, "atoms_of_all_its_cells_by_number_of_bonds_in_r2scan": {"O": {"2": 305, "3": 144, "4": 1}, "Ta": {"4": 2, "5": 50, "6": 109, "7": 18, "8": 1}}, "density_in_r2scan_rvv10_g_per_cm3": 7.66, "static_dielectric_constant_in_r2scan": 22.49, "electronic_dielectric_constant_in_r2scan": 4.44, "gap_in_hse06_ev": 4.88, "gap_in_r2scan_ev": 3.78, "cells_found_to_trap_one_hole_stably_with_nothing_added_in_hse06": "6 of 6", "level_of_that_hole_above_valence_edge_in_hse06_ev": {"mean": 1.01, "standard_deviation": 0.08, "sites": 6}, "cells_found_to_trap_one_electron_stably_with_nothing_added_in_hse06": "6 of 6", "level_of_that_electron_above_valence_edge_in_hse06_ev": {"mean": 4.6, "standard_deviation": 0.14, "sites": 6}}, "run_times": ["a batch of r²SCAN relaxations in our DFT code, 84 runs (105 atoms): 13 to 515 s each on 16 vCPUs (AMD EPYC).", "a batch of HSE06 relaxations in our DFT code, 31 runs (105 atoms): 37 to 304 s each on 16 vCPUs (AMD EPYC).", "a batch of HSE06 single points in our DFT code, 6 runs (105 atoms): 157 to 255 s each on 16 vCPUs (AMD EPYC)."]}